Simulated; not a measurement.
{"formula": "RbGdMnTe3", "space_group": "Cmcm", "property": "relaxed structure and formation energy", "method": {"name": "r²SCAN+rVV10", "program": "dft"}, "notes": ["A learned potential took the relaxation's first steps, and DFT finished it. No distortion of lower symmetry was looked for, except any that an order of spins or orbitals brings, so the crystal may be unstable against one.", "The values with spin–orbit coupling rest on a further run, with no atom moved and the spins started along c. All the others leave it out.", "The hull is built from a list of measured and predicted phases of these elements, in the same method. Most of those were relaxed by a learned potential and then loosely by DFT, which in a few left the potential's cell as it was.", "In our tests the cohesive energies of 22 transition metals missed by 0.4 eV per atom on average, and a compound carries its elements' errors in proportion.", "A label such as Te1 counts that element's sites, in the structure's order.", "Our list of phases has no other structure of this formula, so none was compared.", "Its gap is called direct or indirect in the zone of the magnetic cell, which is twice as large as the crystal's primitive cell and folds its bands.", "Without a U, the gap in r²SCAN+rVV10 of a compound with moments on an open d shell can be several times too narrow.", "With spin–orbit coupling a gap in r²SCAN+rVV10 is usually too narrow, so it needn't be nearer the real one than the gap without.", "r²SCAN+rVV10 can choose the wrong magnetic order, or give one to a crystal that really has none."], "caution": "Some of these results are doubtful; see the notes after them.", "values": {"formation_energy_eV_per_atom": -1.293, "energy_above_hull_meV_per_atom": 0, "cohesive_energy_eV_per_atom": 3.98, "band_gap_eV": 1.71, "gap_is_direct": false, "least_direct_gap_eV": 1.76, "density_g_per_cm3": 5.43, "volume_Å3_per_atom": 34.7, "magnetic_order": "antiferromagnetic", "kind_of_order_is_decided_in_this_method": true, "net_moment_μB_per_formula_unit": 0.0, "formation_energy_with_spin_orbit_eV_per_atom": -1.286, "band_gap_with_spin_orbit_eV": 1.52, "dimensions_of_bonding": 3, "is_polar": false, "nearest_neighbours_Å": {"Mn–Te": 2.69, "Gd–Te": 3.11, "Rb–Te": 3.65}, "neighbours": {"Rb": "8 Te (2 at 3.65, 4 at 3.73 and 2 at 4.06 Å)", "Gd": "6 Te at 3.11 Å [GdTe₆ octahedron]", "Mn": "4 Te (2 at 2.69 and 2 at 2.76 Å) [MnTe₄ tetrahedron, angles 107 to 114°]", "Te1": "2 Mn at 2.76 Å (107° apart), 2 Gd at 3.11 Å and 2 Rb at 3.65 Å", "Te2": "1 Mn at 2.69 Å, 2 Gd at 3.11 Å and 3 Rb (2 at 3.73 and 1 at 4.06 Å)"}, "shortest_distances_of_other_pairs_Å": {"Gd–Mn": 3.74}, "lowest_mixture_of_other_formulas": [{"formula": "RbGdTe2", "space_group": "R-3m", "share_of_atoms": 0.667, "formation_energy_eV_per_atom": -1.633, "structure_is_by_analogy": true}, {"formula": "MnTe", "space_group": "P4/nmm", "share_of_atoms": 0.333, "formation_energy_eV_per_atom": -0.568, "structure_is_from": "our own calculations"}], "energy_above_that_mixture_meV_per_atom": -15}, "structure": {"cell": {"a": 4.448, "b": 15.92, "c": 11.76}, "sites": [["Rb", "4c", 0, 0.2538, 0.25], ["Gd", "4a", 0, 0, 0], ["Mn", "4c", 0, 0.5383, 0.25], ["Te", "4c", 0, 0.9356, 0.25], ["Te", "8f", 0, 0.37, 0.5578]], "relaxed_in": "r²SCAN+rVV10", "before_relaxation": {"source": "a calculated one from the Open Quantum Materials Database", "space_group": "Cmcm", "cell": {"a": 4.482, "b": 16.443, "c": 11.78}, "sites": [["Rb", "4c", 0, 0.25, 0.25], ["Gd", "4a", 0, 0, 0], ["Mn", "4c", 0, 0.533, 0.25], ["Te", "4c", 0, 0.9331, 0.25], ["Te", "8f", 0, 0.3754, 0.5609]]}}, "notes_on_the_results": {"notes": ["Through its 6 Te, Gd shares edges with 2 Gd and 4 Mn, and corners with 2 Gd (Gd–Te–Gd 142°). Through its 4 Te, Mn shares edges with 4 Gd, and corners with 2 Mn (Mn–Te–Mn 107°). That count leaves out Rb.", "The formation energy is relative to bcc Rb, ferromagnetic hcp Gd, antiferromagnetic δ-Mn (lower in r²SCAN+rVV10 than its usual form) and trigonal Te.", "The MnTe in the mixture lies 12 meV per atom below its usual form, which is in space group P6_3/mmc (COD 1537607).", "The relaxed crystal is itself among the listed phases, one from OQMD.", "In its magnetic order, a distortion shifts atoms by up to 0.02 Å, which is averaged out in the structure that is given.", "Its band edges weren't searched for again with spin–orbit coupling, so its gap with that may be too wide."], "on_the_method": {"known_error": "On compounds with a large volume per atom in our tests, it missed measured formation enthalpies by 0.06 eV per atom and volumes by 1.7% on average. Its competing phases and elements may have used any of our builds. Put on one zero, their energies agreed within 0.13 meV per atom in nine of ten, but about one magnetic run in fifty ended in another state."}}, "run_times": {"relaxation_and_ground_state": ["The learned potential PET-OMat, first guess at the structure, which DFT may not use (12 atoms): 8 s on 4 vCPUs (AMD EPYC).", "r²SCAN+rVV10 single point (12 atoms, 24 k-points, spin-polarised): 28 s on 4 vCPUs (Intel Xeon).", "r²SCAN+rVV10 single point, 15 runs (spin-polarised): from 7 s (12 atoms, 81 k-points, light settings) to 45 s (24 atoms, 48 k-points) on 16 vCPUs, summing to 5.3 min.", "r²SCAN+rVV10 relaxation, 2 runs (spin-polarised): 42 s (24 atoms, 12 k-points, 4 steps) and 57 s (12 atoms, 81 k-points, 7 steps) on 16 vCPUs (Intel Xeon).", "r²SCAN+rVV10 single point with band energies, 3 runs (24 atoms, spin-polarised): from 33 s (8 k-points, bands at 13 k-points) to 4.1 min (48 k-points, bands at 62 k-points) on 16 vCPUs, summing to 5.4 min.", "r²SCAN+rVV10+SOC single point with band energies (24 atoms, 8 k-points, bands at 13 k-points): 2.8 min on 16 vCPUs (Intel Xeon).", "Together these used 4.1 vCPU-hours."]}}